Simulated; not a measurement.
{"property": "capture of carriers at a defect's level", "host": "monoclinic HfO₂", "formula": "HfO2", "space_group": "P2_1/c", "defect": "S on a site of O next to Ti on a site of Hf", "symbol": "S_O–Ti_Hf", "level": "(0/-1)", "lies_on": "site 2 of O's 2 kinds (3 Hf at a mean 2.08 Å in the crystal)", "series": ["Capture at the levels of S_O–Ti_Hf in monoclinic HfO₂", "Capture at the (0/-1) level of S_O in monoclinic HfO₂, alone and with a neighbouring defect", "Capture at the (0/-1) level of Ti_Hf in monoclinic HfO₂, alone and with a neighbouring defect"], "method": "Every value is calculated by DFT, and not measured, in our plane-wave PAW DFT code. Each is under its method's name: the screened hybrid HSE06; DD-r²SCAN, which is r²SCAN with a share of 1/ε∞ = 0.22 of unscreened exact exchange; the middle-range hybrid HISS; or plain r²SCAN, whose gap is too narrow. The cell has 144 sites, on r²SCAN's lattice, with one mean-value k-point and smooth cutoffs centred on 510 eV (HSE06 and HISS) and 540 eV (DD-r²SCAN and r²SCAN). Each charge's start came from a search of many sites, shapes and spins in r²SCAN and HSE06, on an earlier build. HSE06 relaxed those starts. To find two states that a downhill path joins, one charge's structure is then given the other charge and relaxed. Each method relaxed both states at those spins, and followed each along the line through the minima, with closed shells kept unpolarised. Lower electronic states were searched for at both minima's structures, and not at the other points. The points take a looser SCF tolerance than the default, which moved a test's energy by under 0.2 meV. Where the carrier leaves its orbital on the defect, the difference of the two curves is extended as a straight line. Levels have Kumagai and Oba's correction (Phys. Rev. B 89, 195205), and count from that method's own band edges. The ions beyond the cell are added, as a second vibration that a point charge displaces, to the relaxation energies, Huang–Rhys factors, light, barriers and cross-sections. Cross-sections follow Alkauskas, Yan and Van de Walle (Phys. Rev. B 90, 075202), on each method's anharmonic curves. All take HSE06's electron–phonon coupling with the bands within 26 meV of the edge, uncorrected for the cell's charge, and a point charge's Sommerfeld factor at HSE06's harmonic mean mass. That analysis is by our own code. There is no spin–orbit coupling, dispersion term, vibrational entropy or narrowing of the gap by vibrations.", "lab_check": {"result": "This kind missed most of the marks that were set before it was compared with measurements. Only its levels passed. The figures are HSE06's, mostly for Si, Ge and GaN, and no gate oxide or silicon nitride was checked.", "levels": "Passed in HSE06 and DD-r²SCAN, and missed in the other two. 55 of 57 were found, and missed by 0.13 eV on average (10% of the gap), and by up to 0.67. DD-r²SCAN's missed by 0.13, HISS's by 0.18 and r²SCAN's by 0.28. Differences within a host missed by 0.14 eV, which is 90% of their mean size, though those over 0.2 eV had the right sign in 93% of pairs. The only three in oxides (Ga₂O₃ and ZnO) were all about 0.4 eV too shallow (34 to 71% of their depth). HSE06's gaps of GaN and AlN are 8% too narrow, and the other hybrids' 5 to 16% too wide. Oxides' gaps may be further off.", "relaxation_energies": "Missed. 20 were too large by 0.17 eV on average (53% of the measured mean), as an offset and not a factor, and the other hybrids' were larger still. In GaN about 0.07 eV of that comes from how the measured ones are defined. Changes within a host were good to 28%, and those over 0.1 eV had the right sign in 96% of pairs. Ten phonon energies were 37% too low, largely as they leave out the ions beyond the cell.", "light": "Missed. All 16 energies were too low, by 0.45 eV on average (17%; DD-r²SCAN's missed by 12% and HISS's by 11%) and by up to 1.3 in ZnO, though changes over 0.2 eV within a host all had the right sign. Ten widths in GaN were within 11% on average, but their order was unreliable.", "cross_sections": "Missed badly. 30 of 44 got a value. The 16 that release under three times their relaxation energy were off by a median factor of 10, and by up to 10⁵. The other 14 were off by a median factor of about 6,000, and by up to 10¹⁰ or more, nearly all too low, as were all 7 at attractive centres.", "barriers": "Missed. The cross-sections' own had a value for only 11, which missed by 0.02 eV on average, or as much as their size. Of the 16 classical barriers on the curves, 8 were under 0.1 eV, and the rest were 0.12 to 2.3 eV. So a high barrier or a small cross-section here doesn't show that the real capture is slow."}, "known_error": "A random sample, of 69 levels of 25 defects, was repeated in HSE06 in a cell about twice as large, at one k-point. In gaps over 2 eV the levels moved by 0.3% of the gap on average, the relaxation energies by 1.5% of their mean and the barriers by 5% of theirs. In narrower gaps those were 1.3%, 7% and 27%, the last mostly in a few cases. Cross-sections typically moved under twofold, but at worst by over 10⁵ (in Ge). By the later, fuller set of those repeats, about one in nine distances between the minima, and one in seven Huang–Rhys factors, moved by 10% or more. Searching 26 crossings in all coordinates changed their barriers by about 20% of their mean, and lowered 5 by over 0.1 eV. In a small cell, VASP's HSE06 repeated 172 sums of the two relaxation energies to 0.3% of their mean in the wider gaps, and to 0.5% in the narrower. In one more it ended in another electronic state, and was 55% higher. A barrier that rests on an extended curve is rough. Searching 61 defects again, with three times the random moves, found a lower state at 7 of their 183 stable charges (4%).", "definitions": "Q is the mass-weighted distance along the straight line from the higher charge's minimum (x = 0) to the lower's (x = 1). A charge's relaxation energy is its energy at the other's structure above its own minimum. Its phonon energy is from the cell's curvature along Q about that minimum, and its Huang–Rhys factor counts the phonons in its relaxation. A barrier on the curves is the least classical energy at which the two states meet, with the carrier at its band's edge. Tunnelling or a crossing off the line can make a real activation energy far lower, and a repulsive centre's field adds to it. Marcus's is (released − λ)²/4λ, for the mean relaxation energy λ, where the two are within twofold. A capture is inverted if it releases more than the final charge's relaxation energy. Light's energies are vertical ones, between the level and that band's edge. They're given where they lie in the gap and both charges keep the carrier on the defect, and don't show that it glows. A width is at half height, for a Gaussian. It takes one vibration along the line for all those in the cell, and so is narrower than they would give wherever soft and stiff ones both take part. A cross-section is for direct capture by many phonons alone, into one final structure, and is the coefficient over √(3kT/m), with the density-of-states mass. It leaves out capture through excited or hydrogen-like states, other vibrations, Auger capture and light, so a real one can be far larger. The carrier is taken to be in its band, though many oxides trap holes by themselves. A host's atom between the sites, with an empty site beside it, has sometimes just swung aside by about 1 Å, with its bonds whole. A small v is a vacancy.", "notes_with_values_in_HSE06_unless_they_name_another_method": ["In this host HSE06 traps a hole with no defect, about 0.11 eV from its band's edge. So a defect binds one only by as much as its level is deeper than that."], "band_gap_eV": {"HSE06": 5.72, "DD-r²SCAN": 6.58, "HISS": 6.58, "r²SCAN": 4.59}, "level_above_valence_band_eV": {"HSE06": 3.81, "DD-r²SCAN": 4.14, "HISS": 4.03, "r²SCAN": 3.34}, "distance_between_the_minima_u½Å": {"HSE06": 1.4, "DD-r²SCAN": 1.44, "HISS": 1.45, "r²SCAN": 1.31}, "longest_move_of_an_atom_Å": {"HSE06": 0.13, "DD-r²SCAN": 0.13, "HISS": 0.14, "r²SCAN": 0.11}, "part_of_each_relaxation_energy_from_ions_beyond_the_cell_eV": 0.28, "states": [{"charge": 0, "net_spin_μB": 0, "structure_in_HSE06": "One S lies 0.55 Å from a 3-fold site of O, with 1 Ti at 2.29 Å, 2 Hf at 2.43 to 2.52 Å and 9 O at 2.71 to 3.11 Å. One Ti lies 0.49 Å from a 7-fold site of Hf, with 5 O at 1.81 to 2.21 Å and 1 S at 2.29 Å. Those two atoms are 2.29 Å apart. Only an atom's twelve nearest neighbours are counted, and others may be as near as the last.", "relaxation_energy_eV": {"HSE06": 0.88, "DD-r²SCAN": 0.91, "HISS": 0.96, "r²SCAN": 0.78}, "phonon_energy_meV": {"HSE06": 52, "DD-r²SCAN": 52, "HISS": 54, "r²SCAN": 51}, "Huang_Rhys_factor": {"HSE06": 15.0, "DD-r²SCAN": 15.0, "HISS": 16.0, "r²SCAN": 13.0}}, {"charge": -1, "net_spin_μB": 1, "structure_in_HSE06": "One S lies 0.54 Å from a 3-fold site of O, with 1 Ti at 2.31 Å, 2 Hf at 2.40 to 2.49 Å and 8 O at 2.73 to 3.04 Å. One Ti lies 0.48 Å from a 7-fold site of Hf, with 5 O at 1.90 to 2.19 Å and 1 S at 2.31 Å. Those two atoms are 2.31 Å apart.", "relaxation_energy_eV": {"HSE06": 0.9, "DD-r²SCAN": 0.94, "HISS": 0.99, "r²SCAN": 0.78}, "phonon_energy_meV": {"HSE06": 50, "DD-r²SCAN": 50, "HISS": 52, "r²SCAN": 49}, "Huang_Rhys_factor": {"HSE06": 16.0, "DD-r²SCAN": 17.0, "HISS": 17.0, "r²SCAN": 14.0}}], "electron_capture": {"reaction": "S_O–Ti_Hf(0) + e⁻ → S_O–Ti_Hf(-1)", "centre": "neutral", "energy_released_eV": {"HSE06": 1.91, "DD-r²SCAN": 2.44, "HISS": 2.54, "r²SCAN": 1.25}, "barrier_on_the_curves_eV": {"r²SCAN": 0.07}, "Marcus's_barrier_eV": {"HSE06": 0.29, "DD-r²SCAN": 0.63, "HISS": 0.63, "r²SCAN": 0.07}, "emitted_light_eV": {"HSE06": 1.01, "DD-r²SCAN": 1.5, "HISS": 1.55, "r²SCAN": 0.46}, "its_width_at_0_K_eV": {"HSE06": 0.56, "DD-r²SCAN": 0.57, "HISS": 0.59}, "absorbed_light_that_frees_the_carrier_eV": {"HSE06": 2.79, "DD-r²SCAN": 3.35, "HISS": 3.5, "r²SCAN": 2.03}, "direct_multiphonon_cross_section_at_300_K_cm²": {"HSE06": 3.5e-17, "DD-r²SCAN": 1.3e-19, "HISS": 1.5e-19, "r²SCAN": 2e-15}, "its_range_among_the_hybrids_in_decades": 2.4, "in_HSE06": {"coupling_eV_per_u½Å": 0.041, "coupling_taken_at": "S_O–Ti_Hf(-1)", "Sommerfeld_factor_at_300_K": 1.0, "coefficient_at_300_K_cm³_per_s": 3.2e-10, "cross_section_cm²": {"150 K": 2.5e-17, "450 K": 6.6e-17}, "its_activation_energy_near_300_K_eV": 0.03}}, "hole_capture": {"reaction": "S_O–Ti_Hf(-1) + h⁺ → S_O–Ti_Hf(0)", "centre": "attractive", "energy_released_eV": {"HSE06": 3.81, "DD-r²SCAN": 4.14, "HISS": 4.03, "r²SCAN": 3.34}, "barrier_on_the_curves_eV": {"HSE06": "over 2.5", "DD-r²SCAN": "over 2.5", "HISS": "over 2.5"}, "Marcus's_barrier_eV": {"HSE06": 2.39, "DD-r²SCAN": "over 2.5", "HISS": 2.39, "r²SCAN": 2.08}, "emitted_light_eV": {"HSE06": 2.93, "DD-r²SCAN": 3.23, "HISS": 3.07, "r²SCAN": 2.56}, "its_width_at_0_K_eV": {"HSE06": 0.54, "DD-r²SCAN": 0.54, "HISS": 0.56, "r²SCAN": 0.51}, "absorbed_light_that_frees_the_carrier_eV": {"HSE06": 4.71, "DD-r²SCAN": 5.08, "HISS": 5.03, "r²SCAN": 4.12}, "doubts_on_the_cross_section": "In HSE06 the capture releases over three times its relaxation energy, where one vibration gives far too little, and other routes usually take over. An attractive centre often captures much faster through its hydrogen-like states.", "direct_multiphonon_cross_section_at_300_K_cm²": {"HSE06": "under 1e-24", "DD-r²SCAN": "under 1e-24", "HISS": "under 1e-24", "r²SCAN": "under 1e-24"}, "in_HSE06": {"coupling_eV_per_u½Å": 0.0072, "coupling_taken_at": "S_O–Ti_Hf(0)", "Sommerfeld_factor_at_300_K": 15.0}}, "agreement_between_methods": {"the_level_lies": {"in the gap's upper half": "HSE06, DD-r²SCAN, HISS and r²SCAN"}, "the_lower_barrier_on_the_curves_is": {"the electron's": "HSE06, DD-r²SCAN, HISS and r²SCAN"}, "the_electron's_capture_is": {"inverted": "HSE06, DD-r²SCAN, HISS and r²SCAN"}, "the_hole's_capture_is": {"inverted": "HSE06, DD-r²SCAN, HISS and r²SCAN"}, "range_of_λ_among_the_hybrids_as_percent_of_its_mean": 9}, "atoms_in_HSE06": {"orbital_that_takes_the_carrier": "By Löwdin's projections at x = 0.5 and one k-point, which can make like atoms differ, it has 83% on Ti1 (mostly d), and 0% on the half of the atoms that is furthest from the defect.", "bonds_and_near_distances_that_change_most_Å_from_0_to_-1": ["O3–Ti1 1.967 → 2.117", "Hf5–O3 2.361 → 2.242", "O1–Ti1 1.809 → 1.903", "O2–Ti1 1.933 → 2.011", "Hf3–O1 2.110 → 2.034", "O3–Hf4 2.322 → 2.251"], "columns": "atom | place at x = 0, in Å from the defect's middle | move to x = 1, in Å | moments at x = 0 and 1, in μB | Bader charges likewise", "nearest_atoms": ["S1 | 0.43 1.02 -0.29 | 0.02 0.02 -0.01 | 0.00 0.03 | -1.12 -1.18", "Ti1 | -0.43 -1.02 0.29 | -0.02 0.02 0.02 | 0.00 0.85 | 2.34 2.02", "O1 | 1.20 -1.78 0.34 | 0.07 -0.01 0.01 | 0.00 0.00 | -1.26 -1.33", "O2 | -1.55 -2.26 1.26 | -0.07 -0.06 0.01 | 0.00 0.02 | -1.36 -1.39", "O3 | -1.08 -2.01 -1.28 | -0.03 -0.08 -0.09 | 0.00 0.02 | -1.37 -1.41", "O4 | 0.17 -0.28 2.11 | 0.04 0.05 0.06 | 0.00 0.02 | -1.33 -1.34", "O5 | -2.03 0.36 0.96 | -0.01 0.01 0.02 | 0.00 0.00 | -1.40 -1.41", "Hf1 | 2.64 2.04 -0.42 | -0.01 0.00 0.00 | 0.00 0.00 | 2.68 2.67", "Hf2 | -0.03 1.56 -2.70 | 0.01 -0.01 0.01 | 0.00 0.01 | 2.70 2.69", "O6 | -1.71 0.56 -1.88 | -0.01 0.00 0.00 | 0.00 0.01 | -1.37 -1.37", "Hf3 | 2.49 -3.25 -0.45 | -0.01 0.02 0.01 | 0.00 0.00 | 2.78 2.77", "Hf4 | -2.22 -1.02 -3.04 | 0.01 -0.02 0.01 | 0.00 0.00 | 2.77 2.76", "Hf5 | 0.02 -3.64 -2.60 | -0.02 0.02 0.01 | 0.00 0.00 | 2.77 2.77"]}, "curves_in_HSE06": {"columns": "x | Q in u½Å | the cell's energy in eV above its own minimum, of S_O–Ti_Hf(0) | of S_O–Ti_Hf(-1). Brackets mark a point that the curve leaves out, as one charge's electrons are changing their state there or before it, and a dash one that wasn't obtained.", "points": ["-1.84 | -2.57 | 2.626 | –", "-1.39 | -1.94 | 1.421 | (3.402)", "-0.94 | -1.31 | 0.618 | 2.432", "-0.47 | -0.66 | 0.151 | 1.378", "0.00 | 0.00 | 0.000 | 0.618", "0.25 | 0.35 | 0.039 | 0.343", "0.50 | 0.70 | 0.154 | 0.150", "0.75 | 1.05 | 0.340 | 0.037", "1.00 | 1.40 | 0.595 | 0.000", "1.48 | 2.07 | 1.268 | 0.135", "2.02 | 2.83 | 2.288 | 0.593", "2.58 | 3.61 | 3.625 | 1.396", "3.17 | 4.43 | 5.340 | 2.599"]}, "host_crystal": {"primitive_cell_Å": ["5.1136 0.0000 -0.0068", "0.0000 5.1816 0.0000", "-0.8647 0.0000 5.2237"], "supercell_matrix": [[-1, 2, -1], [1, 2, 1], [2, -1, -1]], "nearest_image_Å": 12.4, "means_over_directions_in_r²SCAN": {"optical_permittivity": 4.55, "static_permittivity": 17.6, "mean_longitudinal_optical_phonon_meV": 83}, "masses_of_one_band_and_valley_in_HSE06": {"electron": {"density_of_states": 1.6, "harmonic_mean": 1.3}, "hole": {"density_of_states": 3.1, "harmonic_mean": 2.7}}}, "run_times": ["HSE06 relaxation and search for lower electronic states in our DFT code, 3 runs (144 atoms): 29 to 53 s each on one H100.", "HSE06 in our DFT code: both charges' relaxations, the points of both curves, and the searches for lower electronic states (144 atoms): 354 s on one H100.", "HSE06 relaxation of the perfect supercell, and band edges in the primitive cell, in our DFT code (144 atoms): 19 s on one H200.", "HSE06 electron–phonon couplings with the band edges in our DFT code (144 atoms): 189 s on one H100.", "DD-r²SCAN in our DFT code: both charges' relaxations, the points of both curves, and the searches for lower electronic states (144 atoms): 369 s on one H100.", "DD-r²SCAN relaxation of the perfect supercell, and band edges in the primitive cell, in our DFT code (144 atoms): 17 s on one H200.", "HISS in our DFT code: both charges' relaxations, the points of both curves, and the searches for lower electronic states (144 atoms): 404 s on one H100.", "HISS relaxation of the perfect supercell, and band edges in the primitive cell, in our DFT code (144 atoms): 49 s on one H200.", "r²SCAN in our DFT code: both charges' relaxations, the points of both curves, and the searches for lower electronic states (144 atoms): 1,527 s on 32 vCPUs (AMD EPYC 9755).", "r²SCAN relaxation of the perfect supercell, and band edges in the primitive cell, in our DFT code (144 atoms): 20 s on 32 vCPUs (AMD EPYC)."]}